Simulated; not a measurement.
{"formula": "Y2Co2O7", "space_group": "R-3", "property": "magnetic ground state among collinear orders", "method": {"name": "r²SCAN+U (U = 2.3 eV on Co)", "program": "dft", "known_error": "On oxides and halides with a U in our tests, it told rightly whether a magnet has a net moment or is an antiferromagnet in 158 of 184, missed measured ordered moments by 0.3 μB on average, and gave an order to 10 of 11 that really have none. Its competing phases and elements may have used any of our builds. Put on one zero, their energies agreed within 0.13 meV per atom in nine of ten, but about one magnetic run in fifty ended in another state."}, "notes": ["The moments are spins alone, and a site's is that within a sphere whose radius is about 0.4 of its atom's shortest bond.", "A label such as Co2 counts that element's sites, in the structure's order.", "In our tests on oxides, the gap in r²SCAN with a U missed measured ones by 0.5 eV on average, and was about as often too wide as too narrow.", "With a U, an order of the d orbitals can distort a crystal far more than it really does."], "caution": "Some of these results are doubtful; see the notes after them.", "values": {"magnetic_order": "ferrimagnetic", "kind_of_order_is_decided_in_this_method": true, "net_moment_μB_per_formula_unit": 0.0, "site_moments_μB": {"Co2": [1.11, -1.11], "Co1": 1.12, "O3": [0.01, -0.04], "O2": [0.05, -0.04]}, "list_of_orders": [{"order": "spins opposed in 2/3 of the Co1–Co2 pairs at 3.47 Å, 2/3 of the Co2–Co2 pairs at 3.48 Å and 1/3 at 6.01 Å", "energy_meV_per_magnetic_atom": -13.8}, {"order": "the ground state's order (spins opposed in 2/3 of the Co1–Co2 pairs at 3.47 Å, 2/3 of the Co2–Co2 pairs at 3.48 Å and 2/3 at 6.01 Å)", "energy_meV_per_magnetic_atom": -13.3}, {"order": "spins opposed in 5/6 of the Co1–Co2 pairs at 3.47 Å, 1/3 of the Co2–Co2 pairs at 3.48 Å and 1/3 at 6.01 Å", "energy_meV_per_magnetic_atom": -11.2}, {"order": "spins opposed in all of the Co1–Co2 pairs at 3.47 Å, none of the Co2–Co2 pairs at 3.48 Å and none at 6.01 Å", "energy_meV_per_magnetic_atom": -9.9}, {"order": "parallel spins", "energy_meV_per_magnetic_atom": 0}]}, "structure": {"cell": {"a": 6.96, "c": 16.989}, "sites": [["Y", "3a", 0, 0, 0], ["Y", "9d", 0.5, 0, 0.5], ["Co", "3b", 0, 0, 0.5], ["Co", "9e", 0.5, 0, 0], ["O", "6c", 0, 0, 0.1253], ["O", "18f", 0.0629, 0.5285, 0.359], ["O", "18f", 0.0632, 0.5331, 0.1092]], "relaxed_in": "r²SCAN+U (U = 2.3 eV on Co)", "starting_structure": "a calculated one from the Materials Project"}, "ground_state": {"method": "r²SCAN+U", "program": "dft", "energy_above_hull_meV_per_atom": 56}, "notes_on_the_results": {"notes": ["By their coarse meshes of k-points, the list's energies can be several meV off.", "The crystal's structure is within 0.1 Å of space group Fd-3m.", "The crystal's relaxation began in space group Fd-3m with 22 atoms in the primitive cell, and didn't keep that symmetry.", "Its opposed Co moments are equal, as in an antiferromagnet, and it counts as ferrimagnetic only because no symmetry relates their sites. Spins are opposed in 2/3 of the Co1–Co2 pairs at 3.47 Å and in 2/3 of the Co2–Co2 pairs at 3.48 Å.", "No state is clearly lower than this one, of those found from 15 collinear starts. The list's distances and energies, per Co, are from rougher runs with fewer k-points, on the structure relaxed from parallel spins. With the two compared states relaxed and with the full k-points, this state lies 13.3 meV per Co below parallel spins. The list leaves out further states, from −11.1 up.", "The electrons with a U may settle in several states, and this is the lowest that a search found in this cell. The orbitals with a U have less symmetry than the starting structure, and the atoms were free to follow. A run that starts from free atoms' orbitals, with high parallel spins, ends instead in a metal with moments of 2.5 μB. That lies 66 meV per atom above the lowest state that a search of the orbitals finds, with both on a starting guess that a learned potential had relaxed and DFT hadn't."]}}